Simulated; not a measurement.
{"material": "amorphous Dy₁O₀.₉₁N₀.₃₉ on GaN", "family": "amorphous insulators on GaN and silicon carbide", "design": {"channel": "GaN", "host": "Dy", "guest": null, "share": 0.3, "nitrogen": 0.3}, "what": "one periodic stack of amorphous Dy₁O₀.₉₁N₀.₃₉ and GaN(0001), with two interfaces", "formula": "Dy46Ga120H18N140O48", "method": "Quenched from the melt with the learned potential PET-MAD, and partly relaxed in r²SCAN (our DFT code) with the channel's inner planes held. The barriers use this stack's line-up, HSE06 edges for the channel, and dielectric-dependent PBE0 edges for the vibrating glass. The channel is two mirrored halves, whose backs are capped with hydrogen and face each other across a gap.", "check_against_measurements": {"summary": "Barriers for holes were compared with 18 photoemission values from three groups, mostly of simple oxides on GaN. A change of insulator within one group's values was 0.63 eV off, against 1.03 eV for predicting no change, but among the metal oxides alone it was hardly better than predicting no change. Barriers for electrons failed the same check (1.6 eV off, no better than no change), and oxynitrides, the interface's own dipole and the other properties are unchecked.", "properties": {"barrier for holes": {"bar": "missed, with an error in a change of 0.63 eV, where 0.5 was allowed and predicting no change gives 1.03", "least_change_taken_as_resolved": "0.65 eV"}}, "failed": {"barrier for electrons": "an error in a change of 1.63 eV, against a bar of 0.50 and 1.60 for predicting no change"}}, "known_limit": "Against 12 measured cases on GaN and SiC, ten of this method's conduction edges were within about 0.8 eV, as often high as low. MgO's was about 3 eV too low, and that of an oxide of Al and Ti 1.5 eV too high. So a change in the barrier for electrons between insulators was no better than predicting none. Where our DFT code holds a lanthanide's 4f shell in the core, it uses pslibrary's PAW files with an added f projector. That projector was set by agreement with VASP, so a repeat in VASP isn't wholly independent.", "caveats": ["The learned potential treated Dy as Y. DFT has Dy with its 4f shell in the core, so the edges leave out any 4f levels.", "By our own rule, a cell is partly crystallised if its cations' strongest Bragg peak is over half a perfect crystal's. Glassy ones have 0.15 to 0.4 of it, and some lie between.", "The hybrid's gaps of these glasses can miss those of real films by about 2 eV either way. Silica's is 9.9 eV against a measured 8.9 (Afanas'ev and Stesmans, 2000), and MgO's barriers on GaN are 2.3 eV for holes and 0.1 for electrons, against a measured 1.2 and 2.8 (Supardan and colleagues, 2019)."], "quench_ps": 13.8, "partly_crystallised": false, "strongest_bragg_peak_of_the_cations": 0.402, "barriers_ev": {"electrons": 0.688, "holes": -0.619}, "r2scan_gap_at_one_k_point_ev": 1.577, "largest_force_left_ev_angstrom": 0.067, "structure_from_learned_potential": {"lattice_angstrom": [[9.567, 5.524, 0.0], [-9.567, 5.524, 0.0], [0.0, 0.0, 48.629]], "sites_fractional": [["Ga", 0.9812, 0.4874, 0.5762], ["Ga", 0.1853, 0.8233, 0.5769], ["Ga", 0.0053, 0.0038, 0.5726], ["Ga", 0.1795, 0.3524, 0.5797], ["Ga", 0.3221, 0.673, 0.5786], ["Ga", 0.3143, 0.1528, 0.5778], ["Ga", 0.5105, 0.4876, 0.5764], ["Ga", 0.6497, 0.8188, 0.5782], ["Ga", 0.5125, 0.0161, 0.5786], ["Ga", 0.6561, 0.3463, 0.578], ["Ga", 0.8408, 0.6798, 0.5776], ["Ga", 0.8497, 0.1631, 0.5774], ["N", 0.1523, 0.6491, 0.5614], ["N", 0.3391, 0.9989, 0.5638], ["N", 0.1624, 0.1763, 0.5631], ["N", 0.3493, 0.5147, 0.5649], ["N", 0.4963, 0.8393, 0.5652], ["N", 0.483, 0.3144, 0.5613], ["N", 0.6691, 0.6661, 0.564], ["N", 0.8259, 0.9855, 0.5643], ["N", 0.682, 0.1815, 0.5661], ["N", 0.8261, 0.5063, 0.5637], ["N", 0.0154, 0.8391, 0.5646], ["N", 0.005, 0.334, 0.5639], ["Ga", 0.1653, 0.6643, 0.5225], ["Ga", 0.3348, 0.0006, 0.5238], ["Ga", 0.1681, 0.1698, 0.5231], ["Ga", 0.3355, 0.5023, 0.5244], ["Ga", 0.4989, 0.834, 0.5243], ["Ga", 0.4981, 0.3309, 0.5225], ["Ga", 0.6668, 0.6666, 0.5237], ["Ga", 0.8312, 0.998, 0.5233], ["Ga", 0.6688, 0.1693, 0.5247], ["Ga", 0.8324, 0.5006, 0.5235], ["Ga", 0.0022, 0.8329, 0.5234], ["Ga", 0.0016, 0.3338, 0.5238], ["N", 0.0, 0.5, 0.5104], ["N", 0.1667, 0.8333, 0.5104], ["N", 0.0, 0.0, 0.5104], ["N", 0.1667, 0.3333, 0.5104], ["N", 0.3333, 0.6667, 0.5104], ["N", 0.3333, 0.1667, 0.5104], ["N", 0.5, 0.5, 0.5104], ["N", 0.6667, 0.8333, 0.5104], ["N", 0.5, 0.0, 0.5104], ["N", 0.6667, 0.3333, 0.5104], ["N", 0.8333, 0.6667, 0.5104], ["N", 0.8333, 0.1667, 0.5104], ["Ga", 0.0, 0.5, 0.4702], ["Ga", 0.1667, 0.8333, 0.4702], ["Ga", 0.0, 0.0, 0.4702], ["Ga", 0.1667, 0.3333, 0.4702], ["Ga", 0.3333, 0.6667, 0.4702], ["Ga", 0.3333, 0.1667, 0.4702], ["Ga", 0.5, 0.5, 0.4702], ["Ga", 0.6667, 0.8333, 0.4702], ["Ga", 0.5, 0.0, 0.4702], ["Ga", 0.6667, 0.3333, 0.4702], ["Ga", 0.8333, 0.6667, 0.4702], ["Ga", 0.8333, 0.1667, 0.4702], ["N", 0.1667, 0.6667, 0.457], ["N", 0.3333, 1.0, 0.457], ["N", 0.1667, 0.1667, 0.457], ["N", 0.3333, 0.5, 0.457], ["N", 0.5, 0.8333, 0.457], ["N", 0.5, 0.3333, 0.457], ["N", 0.6667, 0.6667, 0.457], ["N", 0.8333, 1.0, 0.457], ["N", 0.6667, 0.1667, 0.457], ["N", 0.8333, 0.5, 0.457], ["N", 0.0, 0.8333, 0.457], ["N", 1.0, 0.3333, 0.457], ["Ga", 0.1667, 0.6667, 0.4167], ["Ga", 0.3333, 1.0, 0.4167], ["Ga", 0.1667, 0.1667, 0.4167], ["Ga", 0.3333, 0.5, 0.4167], ["Ga", 0.5, 0.8333, 0.4167], ["Ga", 0.5, 0.3333, 0.4167], ["Ga", 0.6667, 0.6667, 0.4167], ["Ga", 0.8333, 1.0, 0.4167], ["Ga", 0.6667, 0.1667, 0.4167], ["Ga", 0.8333, 0.5, 0.4167], ["Ga", 0.0, 0.8333, 0.4167], ["Ga", 1.0, 0.3333, 0.4167], ["N", 0.0, 0.5, 0.4036], ["N", 0.1667, 0.8333, 0.4036], ["N", 0.0, 0.0, 0.4036], ["N", 0.1667, 0.3333, 0.4036], ["N", 0.3333, 0.6667, 0.4036], ["N", 0.3333, 0.1667, 0.4036], ["N", 0.5, 0.5, 0.4036], ["N", 0.6667, 0.8333, 0.4036], ["N", 0.5, 0.0, 0.4036], ["N", 0.6667, 0.3333, 0.4036], ["N", 0.8333, 0.6667, 0.4036], ["N", 0.8333, 0.1667, 0.4036], ["Ga", 0.0, 0.5, 0.3633], ["Ga", 0.1667, 0.8333, 0.3633], ["Ga", 0.0, 0.0, 0.3633], ["Ga", 0.1667, 0.3333, 0.3633], ["Ga", 0.3333, 0.6667, 0.3633], ["Ga", 0.3333, 0.1667, 0.3633], ["Ga", 0.5, 0.5, 0.3633], ["Ga", 0.6667, 0.8333, 0.3633], ["Ga", 0.5, 0.0, 0.3633], ["Ga", 0.6667, 0.3333, 0.3633], ["Ga", 0.8333, 0.6667, 0.3633], ["Ga", 0.8333, 0.1667, 0.3633], ["N", 0.1667, 0.6667, 0.3502], ["N", 0.3333, 1.0, 0.3502], ["N", 0.1667, 0.1667, 0.3502], ["N", 0.3333, 0.5, 0.3502], ["N", 0.5, 0.8333, 0.3502], ["N", 0.5, 0.3333, 0.3502], ["N", 0.6667, 0.6667, 0.3502], ["N", 0.8333, 1.0, 0.3502], ["N", 0.6667, 0.1667, 0.3502], ["N", 0.8333, 0.5, 0.3502], ["N", 0.0, 0.8333, 0.3502], ["N", 1.0, 0.3333, 0.3502], ["H", 0.3333, 1.0, 0.3292], ["H", 0.1667, 0.1667, 0.3292], ["H", 0.3333, 0.5, 0.3292], ["H", 0.5, 0.8333, 0.3292], ["H", 0.6667, 0.6667, 0.3292], ["H", 0.6667, 0.1667, 0.3292], ["H", 0.8333, 0.5, 0.3292], ["H", 0.0, 0.8333, 0.3292], ["H", 1.0, 0.3333, 0.3292], ["Ga", 0.9907, 0.4856, 0.9984], ["Ga", 0.1599, 0.8316, 0.9982], ["Ga", 0.9894, 0.009, 0.9979], ["Ga", 0.1709, 0.3432, 0.0003], ["Ga", 0.3342, 0.6696, 0.9993], ["Ga", 0.3331, 0.1662, 0.0071], ["Ga", 0.4923, 0.4987, 0.9983], ["Ga", 0.6606, 0.8287, 0.0087], ["Ga", 0.5109, 0.0057, 0.9986], ["Ga", 0.6671, 0.3373, 0.998], ["Ga", 0.8341, 0.6735, 0.9962], ["Ga", 0.8421, 0.1534, 0.9986], ["N", 0.1603, 0.6621, 0.0113], ["N", 0.3354, 0.998, 0.0118], ["N", 0.1657, 0.1695, 0.012], ["N", 0.3355, 0.5061, 0.0142], ["N", 0.4974, 0.8368, 0.0145], ["N", 0.4991, 0.3353, 0.0134], ["N", 0.6628, 0.6612, 0.0128], ["N", 0.8259, 0.9919, 0.0171], ["N", 0.6778, 0.1726, 0.0112], ["N", 0.8324, 0.5049, 0.0118], ["N", 0.999, 0.8429, 0.0114], ["N", 0.9975, 0.3262, 0.0136], ["Ga", 0.1652, 0.6652, 0.0523], ["Ga", 0.3334, 0.9973, 0.0535], ["Ga", 0.1644, 0.1669, 0.0537], ["Ga", 0.3341, 0.5012, 0.0536], ["Ga", 0.4978, 0.8336, 0.0546], ["Ga", 0.5022, 0.3357, 0.0539], ["Ga", 0.6669, 0.6637, 0.0537], ["Ga", 0.8341, 0.001, 0.0558], ["Ga", 0.6693, 0.1681, 0.0522], ["Ga", 0.8338, 0.5011, 0.0522], ["Ga", 0.9993, 0.8345, 0.0521], ["Ga", 0.9992, 0.3328, 0.0534], ["N", 0.0, 0.5, 0.0666], ["N", 0.1667, 0.8333, 0.0666], ["N", 0.0, 0.0, 0.0666], ["N", 0.1667, 0.3333, 0.0666], ["N", 0.3333, 0.6667, 0.0666], ["N", 0.3333, 0.1667, 0.0666], ["N", 0.5, 0.5, 0.0666], ["N", 0.6667, 0.8333, 0.0666], ["N", 0.5, 0.0, 0.0666], ["N", 0.6667, 0.3333, 0.0666], ["N", 0.8333, 0.6667, 0.0666], ["N", 0.8333, 0.1667, 0.0666], ["Ga", 0.0, 0.5, 0.1068], ["Ga", 0.1667, 0.8333, 0.1068], ["Ga", 0.0, 0.0, 0.1068], ["Ga", 0.1667, 0.3333, 0.1068], ["Ga", 0.3333, 0.6667, 0.1068], ["Ga", 0.3333, 0.1667, 0.1068], ["Ga", 0.5, 0.5, 0.1068], ["Ga", 0.6667, 0.8333, 0.1068], ["Ga", 0.5, 0.0, 0.1068], ["Ga", 0.6667, 0.3333, 0.1068], ["Ga", 0.8333, 0.6667, 0.1068], ["Ga", 0.8333, 0.1667, 0.1068], ["N", 0.1667, 0.6667, 0.12], ["N", 0.3333, 1.0, 0.12], ["N", 0.1667, 0.1667, 0.12], ["N", 0.3333, 0.5, 0.12], ["N", 0.5, 0.8333, 0.12], ["N", 0.5, 0.3333, 0.12], ["N", 0.6667, 0.6667, 0.12], ["N", 0.8333, 1.0, 0.12], ["N", 0.6667, 0.1667, 0.12], ["N", 0.8333, 0.5, 0.12], ["N", 0.0, 0.8333, 0.12], ["N", 1.0, 0.3333, 0.12], ["Ga", 0.1667, 0.6667, 0.1602], ["Ga", 0.3333, 1.0, 0.1602], ["Ga", 0.1667, 0.1667, 0.1602], ["Ga", 0.3333, 0.5, 0.1602], ["Ga", 0.5, 0.8333, 0.1602], ["Ga", 0.5, 0.3333, 0.1602], ["Ga", 0.6667, 0.6667, 0.1602], ["Ga", 0.8333, 1.0, 0.1602], ["Ga", 0.6667, 0.1667, 0.1602], ["Ga", 0.8333, 0.5, 0.1602], ["Ga", 0.0, 0.8333, 0.1602], ["Ga", 1.0, 0.3333, 0.1602], ["N", 0.0, 0.5, 0.1734], ["N", 0.1667, 0.8333, 0.1734], ["N", 0.0, 0.0, 0.1734], ["N", 0.1667, 0.3333, 0.1734], ["N", 0.3333, 0.6667, 0.1734], ["N", 0.3333, 0.1667, 0.1734], ["N", 0.5, 0.5, 0.1734], ["N", 0.6667, 0.8333, 0.1734], ["N", 0.5, 0.0, 0.1734], ["N", 0.6667, 0.3333, 0.1734], ["N", 0.8333, 0.6667, 0.1734], ["N", 0.8333, 0.1667, 0.1734], ["Ga", 0.0, 0.5, 0.2136], ["Ga", 0.1667, 0.8333, 0.2136], ["Ga", 0.0, 0.0, 0.2136], ["Ga", 0.1667, 0.3333, 0.2136], ["Ga", 0.3333, 0.6667, 0.2136], ["Ga", 0.3333, 0.1667, 0.2136], ["Ga", 0.5, 0.5, 0.2136], ["Ga", 0.6667, 0.8333, 0.2136], ["Ga", 0.5, 0.0, 0.2136], ["Ga", 0.6667, 0.3333, 0.2136], ["Ga", 0.8333, 0.6667, 0.2136], ["Ga", 0.8333, 0.1667, 0.2136], ["N", 0.1667, 0.6667, 0.2268], ["N", 0.3333, 1.0, 0.2268], ["N", 0.1667, 0.1667, 0.2268], ["N", 0.3333, 0.5, 0.2268], ["N", 0.5, 0.8333, 0.2268], ["N", 0.5, 0.3333, 0.2268], ["N", 0.6667, 0.6667, 0.2268], ["N", 0.8333, 1.0, 0.2268], ["N", 0.6667, 0.1667, 0.2268], ["N", 0.8333, 0.5, 0.2268], ["N", 0.0, 0.8333, 0.2268], ["N", 1.0, 0.3333, 0.2268], ["H", 0.3333, 1.0, 0.2478], ["H", 0.1667, 0.1667, 0.2478], ["H", 0.3333, 0.5, 0.2478], ["H", 0.5, 0.8333, 0.2478], ["H", 0.6667, 0.6667, 0.2478], ["H", 0.6667, 0.1667, 0.2478], ["H", 0.8333, 0.5, 0.2478], ["H", 0.0, 0.8333, 0.2478], ["H", 1.0, 0.3333, 0.2478], ["N", 0.2249, 0.4102, 0.617], ["N", 0.1812, 0.6404, 0.9189], ["Dy", 0.0763, 0.3732, 0.8173], ["O", 0.1816, 0.3924, 0.9644], ["O", 0.6688, 0.6131, 0.7708], ["Dy", 0.7503, 0.4677, 0.8672], ["O", 0.161, 0.6188, 0.8163], ["Dy", 0.039, 0.0211, 0.7029], ["O", 0.8509, 0.1763, 0.8162], ["N", 0.415, 0.0648, 0.9138], ["O", 0.128, 0.2273, 0.6843], ["O", 0.9929, 0.6718, 0.772], ["O", 0.2608, 0.4566, 0.7187], ["O", 0.5988, 0.7766, 0.6166], ["Dy", 0.135, 0.2018, 0.6395], ["O", 0.9782, 0.674, 0.8643], ["O", 0.9114, 0.1344, 0.613], ["O", 0.4282, 0.0195, 0.8207], ["N", 0.5896, 0.4326, 0.6102], ["Dy", 0.2521, 0.3413, 0.8699], ["Dy", 0.3874, 0.8021, 0.8178], ["O", 0.5365, 0.0147, 0.9614], ["Dy", 0.3379, 0.8539, 0.9386], ["N", 0.9813, 0.8817, 0.8176], ["N", 0.2333, 0.0869, 0.8672], ["Dy", 0.4303, 0.1758, 0.7555], ["Dy", 0.8436, 0.1795, 0.8698], ["N", 0.4724, 0.2799, 0.7964], ["Dy", 0.5696, 0.4947, 0.8128], ["Dy", 0.0045, 0.8996, 0.8663], ["N", 0.057, 0.3681, 0.8637], ["Dy", 0.8518, 0.1799, 0.7661], ["O", 0.194, 0.2798, 0.9138], ["O", 0.9834, 0.3533, 0.6638], ["N", 0.2517, 0.761, 0.6111], ["Dy", 0.7916, 0.8501, 0.6432], ["O", 0.0463, 0.3824, 0.7713], ["Dy", 0.4521, 0.8607, 0.64], ["O", 0.3707, 0.8165, 0.8631], ["O", 0.0148, 0.9247, 0.9119], ["Dy", 0.7732, 0.4794, 0.7642], ["Dy", 0.2272, 0.0975, 0.9149], ["Dy", 0.4218, 0.0399, 0.8686], ["O", 0.8774, 0.7355, 0.6153], ["O", 0.629, 0.339, 0.9614], ["Dy", 0.6364, 0.228, 0.8135], ["Dy", 0.4532, 0.5238, 0.6363], ["O", 0.2089, 0.0375, 0.774], ["Dy", 0.9846, 0.6139, 0.9373], ["Dy", 0.2602, 0.1234, 0.8153], ["O", 0.3462, 0.6267, 0.6577], ["N", 0.8306, 0.6935, 0.9577], ["Dy", 0.0371, 0.3446, 0.7067], ["Dy", 0.8358, 0.8762, 0.9362], ["Dy", 0.6872, 0.6386, 0.7131], ["Dy", 0.648, 0.5259, 0.9364], ["O", 0.8084, 0.174, 0.9137], ["Dy", 0.3266, 0.5391, 0.9349], ["Dy", 0.3665, 0.6678, 0.7032], ["Dy", 0.8015, 0.2055, 0.6406], ["Dy", 0.7938, 0.5298, 0.6386], ["Dy", 0.8123, 0.9477, 0.8187], ["O", 0.3515, 0.5589, 0.8854], ["Dy", 0.131, 0.8727, 0.6361], ["N", 0.896, 0.4491, 0.7231], ["O", 0.2308, 0.3097, 0.8238], ["Dy", 0.0029, 0.2707, 0.9388], ["O", 0.7491, 0.0087, 0.664], ["O", 0.8328, 0.9659, 0.8646], ["O", 0.6792, 0.3091, 0.6587], ["N", 0.5716, 0.3972, 0.7246], ["Dy", 0.9853, 0.8782, 0.7684], ["O", 0.4722, 0.4963, 0.9608], ["Dy", 0.5667, 0.6947, 0.8725], ["N", 0.2196, 0.7313, 0.7191], ["O", 0.6827, 0.6431, 0.6652], ["Dy", 0.6306, 0.1907, 0.9326], ["O", 0.9487, 0.4323, 0.9614], ["O", 0.0139, 0.9628, 0.658], ["O", 0.7816, 0.4686, 0.9116], ["O", 0.9196, 0.444, 0.6136], ["O", 0.3834, 0.3279, 0.6581], ["O", 0.5799, 0.7689, 0.82], ["O", 0.4805, 0.8776, 0.6842], ["O", 0.6596, 0.2212, 0.861], ["Dy", 0.6764, 0.9785, 0.7069], ["O", 0.3816, 0.7097, 0.9631], ["Dy", 0.6872, 0.3066, 0.7051], ["Dy", 0.1586, 0.6126, 0.762], ["N", 0.9209, 0.0773, 0.9665], ["O", 0.1576, 0.827, 0.9603], ["O", 0.8937, 0.1338, 0.7216], ["O", 0.561, 0.0905, 0.7208], ["N", 0.8024, 0.9535, 0.7725], ["Dy", 0.3452, 0.3207, 0.7029], ["Dy", 0.5947, 0.762, 0.7696], ["Dy", 0.1758, 0.6124, 0.8754], ["O", 0.3328, 0.9784, 0.6579], ["O", 0.558, 0.066, 0.617], ["O", 0.3814, 0.7375, 0.774], ["N", 0.7682, 0.474, 0.8159], ["N", 0.2663, 0.1025, 0.7164], ["N", 0.575, 0.5097, 0.8597], ["Dy", 0.1281, 0.5346, 0.6377], ["O", 0.0146, 0.6575, 0.6591], ["Dy", 0.4553, 0.196, 0.6369], ["O", 0.6485, 0.7145, 0.9141], ["Dy", 0.007, 0.6637, 0.7051], ["Dy", 0.3468, 0.9578, 0.7026], ["Dy", 0.981, 0.6681, 0.8186], ["N", 0.9098, 0.7939, 0.7206], ["N", 0.2419, 0.0952, 0.6143], ["O", 0.5826, 0.7578, 0.7225], ["O", 0.6906, 0.2432, 0.7693]]}, "structure_after_r2scan": {"lattice_angstrom": [[9.567, 5.524, 0.0], [-9.567, 5.524, 0.0], [0.0, 0.0, 48.629]], "sites_fractional": [["Ga", 0.9802, 0.4866, 0.5764], ["Ga", 0.1843, 0.8224, 0.5773], ["Ga", 0.0059, 0.0034, 0.5733], ["Ga", 0.1781, 0.3507, 0.5799], ["Ga", 0.3216, 0.6726, 0.5789], ["Ga", 0.3128, 0.1516, 0.5782], ["Ga", 0.5103, 0.4868, 0.5768], ["Ga", 0.6492, 0.8184, 0.5786], ["Ga", 0.5115, 0.0155, 0.5788], ["Ga", 0.655, 0.3454, 0.5784], ["Ga", 0.8402, 0.6795, 0.5778], ["Ga", 0.849, 0.1626, 0.5779], ["N", 0.1519, 0.6484, 0.5616], ["N", 0.3384, 0.9982, 0.564], ["N", 0.1625, 0.1757, 0.5631], ["N", 0.3487, 0.5137, 0.5653], ["N", 0.496, 0.8389, 0.5653], ["N", 0.4827, 0.3139, 0.5614], ["N", 0.6684, 0.6657, 0.5642], ["N", 0.8262, 0.9853, 0.5646], ["N", 0.6814, 0.1807, 0.5664], ["N", 0.8252, 0.5057, 0.5639], ["N", 0.0149, 0.8383, 0.5649], ["N", 0.004, 0.3333, 0.564], ["Ga", 0.165, 0.6641, 0.5227], ["Ga", 0.3347, 0.0006, 0.5241], ["Ga", 0.1679, 0.1699, 0.5233], ["Ga", 0.3357, 0.5023, 0.5247], ["Ga", 0.4988, 0.8341, 0.5245], ["Ga", 0.4978, 0.3307, 0.5227], ["Ga", 0.6667, 0.6666, 0.5239], ["Ga", 0.8313, 0.9978, 0.5237], ["Ga", 0.6689, 0.1694, 0.525], ["Ga", 0.8322, 0.5007, 0.5237], ["Ga", 0.0024, 0.833, 0.5237], ["Ga", 0.0016, 0.3338, 0.524], ["N", 0.0, 0.5, 0.5104], ["N", 0.1667, 0.8333, 0.5104], ["N", 0.0, 0.0, 0.5104], ["N", 0.1667, 0.3333, 0.5104], ["N", 0.3333, 0.6667, 0.5104], ["N", 0.3333, 0.1667, 0.5104], ["N", 0.5, 0.5, 0.5104], ["N", 0.6667, 0.8333, 0.5104], ["N", 0.5, 0.0, 0.5104], ["N", 0.6667, 0.3333, 0.5104], ["N", 0.8333, 0.6667, 0.5104], ["N", 0.8333, 0.1667, 0.5104], ["Ga", 0.0, 0.5, 0.4702], ["Ga", 0.1667, 0.8333, 0.4702], ["Ga", 0.0, 0.0, 0.4702], ["Ga", 0.1667, 0.3333, 0.4702], ["Ga", 0.3333, 0.6667, 0.4702], ["Ga", 0.3333, 0.1667, 0.4702], ["Ga", 0.5, 0.5, 0.4702], ["Ga", 0.6667, 0.8333, 0.4702], ["Ga", 0.5, 0.0, 0.4702], ["Ga", 0.6667, 0.3333, 0.4702], ["Ga", 0.8333, 0.6667, 0.4702], ["Ga", 0.8333, 0.1667, 0.4702], ["N", 0.1667, 0.6667, 0.457], ["N", 0.3333, 1.0, 0.457], ["N", 0.1667, 0.1667, 0.457], ["N", 0.3333, 0.5, 0.457], ["N", 0.5, 0.8333, 0.457], ["N", 0.5, 0.3333, 0.457], ["N", 0.6667, 0.6667, 0.457], ["N", 0.8333, 1.0, 0.457], ["N", 0.6667, 0.1667, 0.457], ["N", 0.8333, 0.5, 0.457], ["N", 0.0, 0.8333, 0.457], ["N", 1.0, 0.3333, 0.457], ["Ga", 0.1667, 0.6667, 0.4167], ["Ga", 0.3333, 1.0, 0.4167], ["Ga", 0.1667, 0.1667, 0.4167], ["Ga", 0.3333, 0.5, 0.4167], ["Ga", 0.5, 0.8333, 0.4167], ["Ga", 0.5, 0.3333, 0.4167], ["Ga", 0.6667, 0.6667, 0.4167], ["Ga", 0.8333, 1.0, 0.4167], ["Ga", 0.6667, 0.1667, 0.4167], ["Ga", 0.8333, 0.5, 0.4167], ["Ga", 0.0, 0.8333, 0.4167], ["Ga", 1.0, 0.3333, 0.4167], ["N", 0.0, 0.5, 0.4036], ["N", 0.1667, 0.8333, 0.4036], ["N", 0.0, 0.0, 0.4036], ["N", 0.1667, 0.3333, 0.4036], ["N", 0.3333, 0.6667, 0.4036], ["N", 0.3333, 0.1667, 0.4036], ["N", 0.5, 0.5, 0.4036], ["N", 0.6667, 0.8333, 0.4036], ["N", 0.5, 0.0, 0.4036], ["N", 0.6667, 0.3333, 0.4036], ["N", 0.8333, 0.6667, 0.4036], ["N", 0.8333, 0.1667, 0.4036], ["Ga", 0.0, 0.5, 0.3633], ["Ga", 0.1667, 0.8333, 0.3633], ["Ga", 0.0, 0.0, 0.3633], ["Ga", 0.1667, 0.3333, 0.3633], ["Ga", 0.3333, 0.6667, 0.3633], ["Ga", 0.3333, 0.1667, 0.3633], ["Ga", 0.5, 0.5, 0.3633], ["Ga", 0.6667, 0.8333, 0.3633], ["Ga", 0.5, 0.0, 0.3633], ["Ga", 0.6667, 0.3333, 0.3633], ["Ga", 0.8333, 0.6667, 0.3633], ["Ga", 0.8333, 0.1667, 0.3633], ["N", 0.1667, 0.6667, 0.3502], ["N", 0.3333, 1.0, 0.3502], ["N", 0.1667, 0.1667, 0.3502], ["N", 0.3333, 0.5, 0.3502], ["N", 0.5, 0.8333, 0.3502], ["N", 0.5, 0.3333, 0.3502], ["N", 0.6667, 0.6667, 0.3502], ["N", 0.8333, 1.0, 0.3502], ["N", 0.6667, 0.1667, 0.3502], ["N", 0.8333, 0.5, 0.3502], ["N", 0.0, 0.8333, 0.3502], ["N", 1.0, 0.3333, 0.3502], ["H", 0.3333, 1.0, 0.3292], ["H", 0.1667, 0.1667, 0.3292], ["H", 0.3333, 0.5, 0.3292], ["H", 0.5, 0.8333, 0.3292], ["H", 0.6667, 0.6667, 0.3292], ["H", 0.6667, 0.1667, 0.3292], ["H", 0.8333, 0.5, 0.3292], ["H", 0.0, 0.8333, 0.3292], ["H", 1.0, 0.3333, 0.3292], ["Ga", 0.9929, 0.4866, 0.9979], ["Ga", 0.1619, 0.8314, 0.9979], ["Ga", 0.9895, 0.0073, 0.9975], ["Ga", 0.1723, 0.3427, 0.9994], ["Ga", 0.3364, 0.669, 0.9997], ["Ga", 0.3348, 0.1668, 0.0064], ["Ga", 0.4946, 0.4974, 0.9984], ["Ga", 0.6617, 0.829, 0.0077], ["Ga", 0.5123, 0.0059, 0.9989], ["Ga", 0.6686, 0.336, 0.9977], ["Ga", 0.8345, 0.6715, 0.996], ["Ga", 0.8427, 0.1524, 0.9983], ["N", 0.1626, 0.6625, 0.0113], ["N", 0.3365, 0.9984, 0.0118], ["N", 0.1666, 0.1689, 0.0118], ["N", 0.3365, 0.5044, 0.014], ["N", 0.4989, 0.8369, 0.0147], ["N", 0.5012, 0.3344, 0.0134], ["N", 0.6639, 0.6618, 0.0127], ["N", 0.8271, 0.9916, 0.017], ["N", 0.679, 0.1722, 0.0115], ["N", 0.8338, 0.5036, 0.0117], ["N", 0.0005, 0.8418, 0.0112], ["N", 0.9993, 0.3263, 0.0131], ["Ga", 0.1652, 0.6651, 0.0521], ["Ga", 0.3335, 0.9975, 0.0533], ["Ga", 0.1646, 0.167, 0.0532], ["Ga", 0.3339, 0.5007, 0.0534], ["Ga", 0.4983, 0.8337, 0.0544], ["Ga", 0.5023, 0.3355, 0.0537], ["Ga", 0.667, 0.664, 0.0534], ["Ga", 0.8339, 0.0009, 0.0555], ["Ga", 0.6698, 0.1684, 0.0521], ["Ga", 0.8338, 0.5009, 0.052], ["Ga", 0.9994, 0.8345, 0.0518], ["Ga", 0.9994, 0.3327, 0.0529], ["N", 0.0, 0.5, 0.0666], ["N", 0.1667, 0.8333, 0.0666], ["N", 0.0, 0.0, 0.0666], ["N", 0.1667, 0.3333, 0.0666], ["N", 0.3333, 0.6667, 0.0666], ["N", 0.3333, 0.1667, 0.0666], ["N", 0.5, 0.5, 0.0666], ["N", 0.6667, 0.8333, 0.0666], ["N", 0.5, 0.0, 0.0666], ["N", 0.6667, 0.3333, 0.0666], ["N", 0.8333, 0.6667, 0.0666], ["N", 0.8333, 0.1667, 0.0666], ["Ga", 0.0, 0.5, 0.1068], ["Ga", 0.1667, 0.8333, 0.1068], ["Ga", 0.0, 0.0, 0.1068], ["Ga", 0.1667, 0.3333, 0.1068], ["Ga", 0.3333, 0.6667, 0.1068], ["Ga", 0.3333, 0.1667, 0.1068], ["Ga", 0.5, 0.5, 0.1068], ["Ga", 0.6667, 0.8333, 0.1068], ["Ga", 0.5, 0.0, 0.1068], ["Ga", 0.6667, 0.3333, 0.1068], ["Ga", 0.8333, 0.6667, 0.1068], ["Ga", 0.8333, 0.1667, 0.1068], ["N", 0.1667, 0.6667, 0.12], ["N", 0.3333, 1.0, 0.12], ["N", 0.1667, 0.1667, 0.12], ["N", 0.3333, 0.5, 0.12], ["N", 0.5, 0.8333, 0.12], ["N", 0.5, 0.3333, 0.12], ["N", 0.6667, 0.6667, 0.12], ["N", 0.8333, 1.0, 0.12], ["N", 0.6667, 0.1667, 0.12], ["N", 0.8333, 0.5, 0.12], ["N", 0.0, 0.8333, 0.12], ["N", 1.0, 0.3333, 0.12], ["Ga", 0.1667, 0.6667, 0.1602], ["Ga", 0.3333, 1.0, 0.1602], ["Ga", 0.1667, 0.1667, 0.1602], ["Ga", 0.3333, 0.5, 0.1602], ["Ga", 0.5, 0.8333, 0.1602], ["Ga", 0.5, 0.3333, 0.1602], ["Ga", 0.6667, 0.6667, 0.1602], ["Ga", 0.8333, 1.0, 0.1602], ["Ga", 0.6667, 0.1667, 0.1602], ["Ga", 0.8333, 0.5, 0.1602], ["Ga", 0.0, 0.8333, 0.1602], ["Ga", 1.0, 0.3333, 0.1602], ["N", 0.0, 0.5, 0.1734], ["N", 0.1667, 0.8333, 0.1734], ["N", 0.0, 0.0, 0.1734], ["N", 0.1667, 0.3333, 0.1734], ["N", 0.3333, 0.6667, 0.1734], ["N", 0.3333, 0.1667, 0.1734], ["N", 0.5, 0.5, 0.1734], ["N", 0.6667, 0.8333, 0.1734], ["N", 0.5, 0.0, 0.1734], ["N", 0.6667, 0.3333, 0.1734], ["N", 0.8333, 0.6667, 0.1734], ["N", 0.8333, 0.1667, 0.1734], ["Ga", 0.0, 0.5, 0.2136], ["Ga", 0.1667, 0.8333, 0.2136], ["Ga", 0.0, 0.0, 0.2136], ["Ga", 0.1667, 0.3333, 0.2136], ["Ga", 0.3333, 0.6667, 0.2136], ["Ga", 0.3333, 0.1667, 0.2136], ["Ga", 0.5, 0.5, 0.2136], ["Ga", 0.6667, 0.8333, 0.2136], ["Ga", 0.5, 0.0, 0.2136], ["Ga", 0.6667, 0.3333, 0.2136], ["Ga", 0.8333, 0.6667, 0.2136], ["Ga", 0.8333, 0.1667, 0.2136], ["N", 0.1667, 0.6667, 0.2268], ["N", 0.3333, 1.0, 0.2268], ["N", 0.1667, 0.1667, 0.2268], ["N", 0.3333, 0.5, 0.2268], ["N", 0.5, 0.8333, 0.2268], ["N", 0.5, 0.3333, 0.2268], ["N", 0.6667, 0.6667, 0.2268], ["N", 0.8333, 1.0, 0.2268], ["N", 0.6667, 0.1667, 0.2268], ["N", 0.8333, 0.5, 0.2268], ["N", 0.0, 0.8333, 0.2268], ["N", 1.0, 0.3333, 0.2268], ["H", 0.3333, 1.0, 0.2478], ["H", 0.1667, 0.1667, 0.2478], ["H", 0.3333, 0.5, 0.2478], ["H", 0.5, 0.8333, 0.2478], ["H", 0.6667, 0.6667, 0.2478], ["H", 0.6667, 0.1667, 0.2478], ["H", 0.8333, 0.5, 0.2478], ["H", 0.0, 0.8333, 0.2478], ["H", 1.0, 0.3333, 0.2478], ["N", 0.2203, 0.4063, 0.6173], ["N", 0.1933, 0.6379, 0.9189], ["Dy", 0.0607, 0.3559, 0.8184], ["O", 0.1845, 0.3853, 0.9631], ["O", 0.6858, 0.6036, 0.7711], ["Dy", 0.7727, 0.4593, 0.8677], ["O", 0.1721, 0.6043, 0.8174], ["Dy", 0.0301, 0.0128, 0.7035], ["O", 0.8417, 0.1578, 0.8173], ["N", 0.4154, 0.051, 0.9136], ["O", 0.119, 0.2213, 0.685], ["O", 0.0059, 0.6612, 0.7718], ["O", 0.2481, 0.4497, 0.7209], ["O", 0.5953, 0.7749, 0.6169], ["Dy", 0.1283, 0.1975, 0.6402], ["O", 0.997, 0.6594, 0.8644], ["O", 0.9087, 0.1354, 0.6135], ["O", 0.4338, 0.0011, 0.821], ["N", 0.5845, 0.428, 0.6107], ["Dy", 0.2222, 0.3129, 0.8716], ["Dy", 0.3968, 0.7864, 0.8172], ["O", 0.5418, 0.0126, 0.962], ["Dy", 0.3452, 0.8482, 0.939], ["N", 0.9783, 0.8596, 0.8177], ["N", 0.2242, 0.0544, 0.8673], ["Dy", 0.4326, 0.176, 0.7577], ["Dy", 0.8308, 0.156, 0.8703], ["N", 0.4736, 0.2747, 0.8001], ["Dy", 0.601, 0.4994, 0.814], ["Dy", 0.9952, 0.8686, 0.8659], ["N", 0.0419, 0.3524, 0.8658], ["Dy", 0.8444, 0.1636, 0.7668], ["O", 0.166, 0.2364, 0.9139], ["O", 0.978, 0.3487, 0.6637], ["N", 0.2476, 0.7586, 0.6116], ["Dy", 0.7855, 0.8416, 0.6439], ["O", 0.0324, 0.3683, 0.7724], ["Dy", 0.4471, 0.8569, 0.6405], ["O", 0.3908, 0.7992, 0.8632], ["O", 0.0044, 0.888, 0.9118], ["Dy", 0.7868, 0.4688, 0.7642], ["Dy", 0.2158, 0.0647, 0.9138], ["Dy", 0.4233, 0.0191, 0.8683], ["O", 0.872, 0.7313, 0.6156], ["O", 0.6299, 0.3326, 0.9611], ["Dy", 0.6348, 0.2135, 0.8143], ["Dy", 0.4445, 0.5157, 0.6365], ["O", 0.2138, 0.0295, 0.7754], ["Dy", 0.9913, 0.6159, 0.9357], ["Dy", 0.2563, 0.1107, 0.817], ["O", 0.341, 0.6199, 0.6581], ["N", 0.8296, 0.6885, 0.9577], ["Dy", 0.0273, 0.3362, 0.7069], ["Dy", 0.8316, 0.8677, 0.9352], ["Dy", 0.6884, 0.628, 0.7127], ["Dy", 0.651, 0.5196, 0.9357], ["O", 0.8016, 0.1555, 0.9144], ["Dy", 0.3367, 0.5383, 0.935], ["Dy", 0.3658, 0.6592, 0.7033], ["Dy", 0.7948, 0.1986, 0.6413], ["Dy", 0.7898, 0.5249, 0.639], ["Dy", 0.8149, 0.9323, 0.8189], ["O", 0.3507, 0.5305, 0.8853], ["Dy", 0.1266, 0.8689, 0.6366], ["N", 0.8866, 0.4415, 0.7221], ["O", 0.1938, 0.2697, 0.8262], ["Dy", 0.003, 0.2605, 0.9376], ["O", 0.7445, 0.0035, 0.6645], ["O", 0.8212, 0.9408, 0.8657], ["O", 0.6719, 0.3032, 0.659], ["N", 0.5604, 0.3834, 0.7249], ["Dy", 0.9923, 0.8654, 0.7687], ["O", 0.4757, 0.4875, 0.9611], ["Dy", 0.5725, 0.6905, 0.8731], ["N", 0.2194, 0.7222, 0.7194], ["O", 0.6825, 0.6368, 0.6654], ["Dy", 0.6298, 0.1827, 0.932], ["O", 0.9573, 0.4391, 0.9611], ["O", 0.0086, 0.9574, 0.6583], ["O", 0.7914, 0.4648, 0.9125], ["O", 0.9174, 0.4434, 0.6137], ["O", 0.3741, 0.3215, 0.6588], ["O", 0.5873, 0.7527, 0.8184], ["O", 0.4744, 0.87, 0.6846], ["O", 0.6565, 0.2049, 0.8622], ["Dy", 0.6683, 0.9688, 0.7073], ["O", 0.3906, 0.7052, 0.9638], ["Dy", 0.6754, 0.2954, 0.7052], ["Dy", 0.1677, 0.5972, 0.7613], ["N", 0.9186, 0.0698, 0.9661], ["O", 0.1647, 0.8274, 0.96], ["O", 0.8833, 0.1277, 0.7222], ["O", 0.5526, 0.0801, 0.7214], ["N", 0.8073, 0.9409, 0.7728], ["Dy", 0.3352, 0.3118, 0.704], ["Dy", 0.6036, 0.7466, 0.7694], ["Dy", 0.1856, 0.6029, 0.8752], ["O", 0.3288, 0.9734, 0.6584], ["O", 0.5527, 0.0628, 0.6173], ["O", 0.3878, 0.718, 0.7737], ["N", 0.7854, 0.4598, 0.8158], ["N", 0.2543, 0.0936, 0.7166], ["N", 0.6283, 0.5369, 0.8601], ["Dy", 0.1225, 0.5306, 0.6381], ["O", 0.0114, 0.6534, 0.659], ["Dy", 0.4488, 0.1909, 0.6376], ["O", 0.6348, 0.7048, 0.9163], ["Dy", 0.0067, 0.656, 0.7051], ["Dy", 0.3405, 0.9507, 0.7034], ["Dy", 0.9948, 0.6558, 0.8181], ["N", 0.9112, 0.7838, 0.7205], ["N", 0.2363, 0.0917, 0.6145], ["O", 0.5842, 0.7472, 0.722], ["O", 0.6822, 0.2282, 0.7696]]}, "definitions": "The barrier for holes is the channel's valence edge less the insulator's, and that for electrons is the insulator's conduction edge less the channel's. By our own rule, the glass's valence edge passes over one filled level for every 20 anions, which in oxides usually puts it 0.2 to 0.7 eV under the highest, and with nitrogen can put it further. Its conduction edge passes over up to as many empty levels that are spread over fewer than ten atoms.", "run_times": ["r²SCAN and HSE06 on the channel's crystal in our DFT code (4 atoms): 11 s on 16 vCPUs (Intel Xeon).", "melt, quench and vibrations of the glass with PET-MAD, 6 runs (99 atoms): 1,450 to 2,124 s each on 4 vCPUs (AMD EPYC).", "r²SCAN relaxation of the glass in our DFT code, 6 runs (99 atoms): 302 to 860 s each on 16 vCPUs (Intel Xeon).", "levels of the glass in our DFT code, once with HSE06 and twice with dielectric-dependent PBE0, 6 runs (99 atoms): 347 to 723 s each on 16 vCPUs (Intel Xeon).", "melt and quench of the insulator on the channel with PET-MAD, 10 runs (282 atoms): 694 to 2,727 s each on 16 vCPUs (AMD EPYC, Intel Xeon).", "r²SCAN relaxation of the stack in our DFT code, 10 runs (372 atoms): 492 to 1,086 s each on 16 vCPUs (Intel Xeon)."]}